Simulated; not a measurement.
{"formula": "CoSn2", "space_group": "I4/mcm", "property": "dilute substitutional solute", "of": {"solute": "Ir"}, "method": {"name": "r²SCAN supercell, relaxed in a fixed cell and corrected for its strain", "program": "dft", "known_error": "In pure non-magnetic metals, plain r²SCAN missed 22 measured heats of solution by 0.13 eV on average and up to 0.5, 32 changes of volume by 0.6 Å³ and up to 3.8, with transition metals' the worst, and 18 bindings with a vacancy by 0.07 eV and up to 0.2, and all three heats at saturation were 0.3 to 0.7 eV too high; no compound was checked; no magnet was checked in this functional."}, "notes": ["One atom of Ir took the place of one of Co or Sn in an antiferromagnetic supercell of 48 atoms that repeats every 10.5 Å, and the atoms were relaxed in the fixed cell. Each of two unlike sites was calculated.", "The values leave out spin–orbit coupling.", "The remaining notes are on the crystal's structure and ground state.", "A real form can lie above another if it is made at high pressure or temperature. DFT can also misrank two forms, as r²SCAN puts rutile above anatase, and hcp Co above bcc.", "r²SCAN puts the magnetic metals Cr, Fe and Co too low in energy beside many of their compounds, so one that has been made can seem unstable, most of all where that element is among its competing phases. r²SCAN puts grey tin, the reference for Sn, about 0.1 eV per atom too far below white tin, the metal (against the real difference in Mehl et al., arXiv:2010.07168). So a metal's formation energy can be about 0.1 eV too high for each Sn atom, as our fit to measured intermetallics also finds, with a wide scatter. That changes its energy above the hull only where elemental Sn is a competing phase.", "r²SCAN can give a metal moments that are too large, or that the real one lacks, and can choose the wrong order."], "caution": "Some of these results are doubtful; see the notes after them.", "values": {"heat_of_solution_from_its_element_eV": null, "heat_of_solution_at_saturation_eV": null, "change_of_volume_Å3_per_solute_atom": null}, "structure": {"cell": {"a": 6.32, "c": 5.452}, "sites": [["Co", "4a", 0, 0, 0.25], ["Sn", "8h", 0.1671, 0.6671, 0]], "relaxed_in": "r²SCAN", "starting_structure": "a measured one from the Crystallography Open Database"}, "ground_state": {"method": "r²SCAN", "program": "dft", "energy_above_hull_meV_per_atom": 112, "magnetic_order": "antiferromagnetic"}, "notes_on_the_results": {"notes": ["With the Ir on Co, a check fails. It changes the moments of atoms over 5.2 Å away by up to 0.4 μB, so the supercell has left the crystal's magnetic state. So the numbers below are only as calculated, and none counts as a value.", "Its heat of solution on Co is −0.91 eV, counted from fcc Ir (space group Fm-3m), so dissolving it gives off heat. By these energies the host lies above a mixture of other phases, and so can't grow in equilibrium. The conditions that those would set stand in for its growth, with a chemical potential, counted from the element at 0 K, of 0.00 eV for Co. The heat would be 0.77 eV on Sn. At saturation the heat on Co is −0.02 eV, with chemical potentials, counted from the elements at 0 K, of −0.89 eV for Ir and 0.00 eV for Co, in equilibrium with elemental Co, elemental Sn and solid IrSn₂ from the Materials Project. With little or no cost even then, it may dissolve far beyond the dilute limit, or form a compound that isn't listed. The host lies 112 meV per atom above its competing phases of other formulas, and is taken as level with them for the chemical potentials, which is a convention: setting them by the host and some of those phases could move a heat by many times that much.", "With the Ir on Co, relaxing moves the nearest atoms: 8 Sn by 0.05 Å outwards; 2 Co by 0.05 Å outwards. The Ir stays on the site, and as nearest neighbours has 8 Sn at 2.77 Å and 2 Co at 2.78 Å. By the cell's stress and the host's bulk modulus, each atom of Ir would swell the crystal by 6.6 Å³, or 36% of a mean atom's volume. For the fixed cell's strain, 0.01 eV has been taken off its energy there. The Ir has next to no moment.", "On Sn the Ir would change the volume by +0.8 Å³, ends 0.99 Å off the site, and has 4 Sn at 2.60 to 2.67 Å and 4 Co at 2.74 Å.", "No site between the atoms was calculated. Each cell was relaxed again after the Ir had been pushed 0.3 Å off its place, so that no symmetry could hold it. That gained no more than 0.02 eV. A lower form may still have been missed. Zero-point motion and the entropy of vibrations are left out.", "The remaining notes are on the crystal's structure and ground state.", "Another structure of this formula, one built by analogy with a form of IrSn₂, in space group Fm-3m, lies 55 meV per atom below the crystal."]}, "run_times": {"this_property": ["Choice of a supercell: 3 s on 16 vCPUs (AMD EPYC).", "r²SCAN single point (12 atoms, 768 k-points, spin-polarised): 14 s on 16 vCPUs (AMD EPYC).", "r²SCAN single point, 8 runs (spin-polarised): from 18 s (12 atoms, 768 k-points) to 5.9 min (48 atoms, 192 k-points) on 16 vCPUs (AMD EPYC), summing to 15 min.", "r²SCAN relaxation in a fixed cell, 6 runs (48 atoms, 3×3×3 k-mesh, spin-polarised): from 81 s (4 steps) to 4.4 min (11 steps) on 16 vCPUs (AMD EPYC), summing to 18 min.", "Together these used 8.8 vCPU-hours.", "Its runs, timed or not, include those on the perfect crystal, but not any shared ones behind its elements' energies and its competing phases."]}}